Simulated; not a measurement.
{"formula": "Co3Zn", "space_group": "P4/mmm", "property": "relaxed structure and formation energy", "method": {"name": "r²SCAN", "program": "dft", "known_error": "On magnetic metals in our tests, it missed measured formation enthalpies by 0.08 eV per atom and volumes by 2% on average. Its competing phases and elements may have used any of our builds. Put on one zero, their energies agreed within 0.13 meV per atom in nine of ten, but about one magnetic run in fifty ended in another state."}, "notes": ["A learned potential took the relaxation's first steps, and DFT finished it. No distortion of lower symmetry was looked for, except any that an order of spins or orbitals brings, so the crystal may be unstable against one.", "The hull is built from a list of measured and predicted phases of these elements, in the same method. Most of those were relaxed by a learned potential and then loosely by DFT, which in a few left the potential's cell as it was.", "In our tests the cohesive energies of 22 transition metals missed by 0.4 eV per atom on average, and a compound carries its elements' errors in proportion.", "The states at the Fermi level are averaged over about 0.1 eV.", "A label such as Co1 counts that element's sites, in the structure's order.", "The formation energy is relative to ferromagnetic fcc Co (lower in r²SCAN than its usual form) and hcp Zn.", "r²SCAN puts the magnetic metals Cr, Fe and Co too low in energy beside many of their compounds, so one that has been made can seem unstable, most of all where that element is among its competing phases. In our tests, the formation energies of CoSb, Co₂P, Zr₂Co, HfCo₂, FeGe, FeSi and Cr₃Si lay about 0.1 to 0.2 eV per atom above measured ones, but those of Pt's alloys with Cr or Fe (CrPt₃, FePt, FePt₃ and Fe₃Pt) lay about as far below.", "r²SCAN can give a metal moments that are too large, or that the real one lacks, and can choose the wrong order."], "values": {"formation_energy_eV_per_atom": 0.012, "energy_above_hull_meV_per_atom": 41, "cohesive_energy_eV_per_atom": 3.9, "band_gap_eV": 0.0, "states_at_fermi_level_per_eV_per_atom": 0.5, "unenhanced_sommerfeld_coefficient_mJ_per_K2_per_mol_of_atoms": 1.18, "density_g_per_cm3": 8.79, "volume_Å3_per_atom": 11.43, "magnetic_order": "ferromagnetic", "kind_of_order_is_decided_in_this_method": true, "net_moment_μB_per_formula_unit": 5.22, "dimensions_of_bonding": 3, "is_polar": false, "nearest_neighbours_Å": {"Co–Co": 2.46, "Zn–Zn": 2.55}, "neighbours": {"Co1": "12 Co (8 at 2.46 and 4 at 2.55 Å) [cuboctahedron]", "Co2": "8 Co (4 at 2.46 and 4 at 2.55 Å) and 4 Zn at 2.59 Å [cuboctahedron]", "Zn": "4 Zn at 2.55 Å and 8 Co at 2.59 Å [cuboctahedron]"}, "lowest_mixture_of_other_formulas": [{"formula": "Co", "share_of_atoms": 0.583}, {"formula": "Co2Zn3", "space_group": "P4_132", "share_of_atoms": 0.417, "formation_energy_eV_per_atom": -0.069, "structure_is_from": "our own calculations"}], "energy_above_that_mixture_meV_per_atom": 41}, "structure": {"cell": {"a": 2.545, "c": 7.058}, "sites": [["Co", "1a", 0, 0, 0], ["Co", "2h", 0.5, 0.5, 0.2371], ["Zn", "1b", 0, 0, 0.5]], "relaxed_in": "r²SCAN", "before_relaxation": {"source": "a calculated one from the Alexandria database", "space_group": "P4/mmm", "cell": {"a": 2.57, "c": 7.004}, "sites": [["Co", "1a", 0, 0, 0], ["Co", "2h", 0.5, 0.5, 0.2352], ["Zn", "1b", 0, 0, 0.5]]}}, "notes_on_the_results": {"notes": ["Another structure of this formula, one from the Materials Project in space group Fm-3m, lies 21 meV per atom above the crystal.", "The relaxed crystal is itself among the listed phases, one from Alexandria."]}, "run_times": {"relaxation_and_ground_state": ["The learned potential PET-OMat, first guess at the structure, which DFT may not use (4 atoms): 6 s on 4 vCPUs (AMD EPYC).", "r²SCAN single point, 18 runs: from 7 s (4 atoms, 726 k-points, light settings) to 30 s (8 atoms, 384 k-points, spin-polarised, light settings) on 4 vCPUs (Intel Xeon), summing to 5.3 min.", "r²SCAN single point, 2 runs (spin-polarised): 19 s (8 atoms, 2,352 k-points) and 24 s (16 atoms, 192 k-points, light settings) on 16 vCPUs (Intel Xeon).", "r²SCAN relaxation (4 atoms, 800 k-points, spin-polarised, 8 steps): 28 s on 4 vCPUs (Intel Xeon).", "r²SCAN relaxation, 4 runs (spin-polarised): from 13 s (8 atoms, 484 k-points, 6 steps) to 39 s (4 atoms, 4,732 k-points, 8 steps) on 16 vCPUs (Intel Xeon), summing to 1.8 min.", "r²SCAN single point with band energies (4 atoms, 4,704 k-points, bands at 403 k-points, spin-polarised): 28 s on 16 vCPUs (Intel Xeon).", "Together these used 71 vCPU-minutes."]}}